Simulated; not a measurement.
{"kind": "a ferroelectric domain wall's energy and its barrier to moving", "material": "BN", "phase": "wurtzite (P6₃mc), whose non-polar parent has flat hexagonal layers. That phase is assumed, and needn't be the stable one, nor switch in practice", "condition": "a bulk crystal strained across its polar axis, by −2% in both directions, with c relaxed, as in a film", "wall": "180° wall on (21-30), an IDB* with a kink every 2½ cells, whose step moves those kinks", "method": "Plane-wave PAW DFT at 0 K, with no applied field and no zero-point energy, in our DFT code, whose builds are named with the runs below. The main method is r²SCAN+rVV10, on whose forces the structures were relaxed. The periodic cell has 108 sites and two walls, and is 22 Å long. Its first two vectors are the single domain's, and its third was free, under that domain's own stress, so that the energies are enthalpies. The two domains were joined at a plane and relaxed, from 3 starts. The learned potential PET-MAD then relaxed 15 shaken or shifted copies of one wall, and found no other low form that passed our tests. The step is a climbing elastic band of 7 images, on which one wall moves by 0.82 Å to its next like place, everywhere at once. PET-MAD relaxed 4 starting paths, and DFT 2 of them, with steps that the potential proposed. All that was done again in r²SCAN and PBEsol, each from its own relaxed crystal. The values in LDA and HSE06 are single points on the main method's structures, stretched to each one's own lattice, which tend to agree better than separate relaxations would. Our DFT code's energies are on a 5×3×1 k-mesh through Γ, where the relaxations had it shifted, at a cutoff of 540 eV (510 in HSE06). Its search for lower electronic states was on for each of those points, which were closed shells, without spin. A real wall moves far more easily, by small nuclei and with the help of heat.", "numerical_checks": "In a few early wurtzites and PbTiO₃, VASP's wall energies and barriers on the same structures lay within 3% of these. In 19 walls a search three times as wide changed no energy by over 0.1%, and lowered no barrier by over 3.4 mJ/m² (7%). In short cells of 17 wurtzites and PbTiO₃ the RPA's wall energies lay 3 to 14% over r²SCAN's, and its barriers within 9%. In AgI, CuI and CuBr its energies were 25 to 290% higher, and its barriers up to 41%. In nine fluorites its energies lay within 3%, but for the Pbca wall's, which were about 10 mJ/m² (35 to 71%) lower, and its barriers were up to 54% higher. In longer cells GaN's values moved by under 1%, and the energy and barrier of PbTiO₃'s 90° wall by 1.5 and 11%.", "series": ["The 180° wall on (21-30), an IDB* with a kink every 2½ cells, whose step moves those kinks, in bulk BN that is strained across its polar axis, changing the biaxial strain"], "lab_check": "No measured barrier or binding energy was found, nor any directly measured wall energy, so those are unchecked. The main method met five of six marks on walls' structure and gap, which were set beforehand. At GaN's (10-10) wall one domain's Ga layers lie 7.5 pm along c from the other's N layers, against a measured 8 ± 1 (7% less), and the wall expands by 4.7 pm, against 0 ± 4, which is the miss (1.7% of the planes' spacing; Labat et al., doi:10.1021/acsnano.5b03857). That plane is lower than (11-20), as is seen. The gap there is unchanged within 0.4%, where luminescence suggests a fall of 0.55% (arXiv:1607.04036). That met its mark only barely, so small changes of a gap shouldn't be trusted. In GaN with 31% Sc, the steps between facing columns are 2% larger for the metals, and 15% smaller for N, than those imaged in a film that its authors modelled at that share (arXiv:2312.08645).", "wall_energy_mJ_per_m2": {"r²SCAN+rVV10": 1023.2, "r²SCAN": 994.3, "PBEsol": 1016.9, "LDA": 1075.8, "HSE06": 1020.4}, "barrier_to_one_step_mJ_per_m2": {"r²SCAN+rVV10": 655.5, "r²SCAN": 653.3, "PBEsol": 650.9, "LDA": 682.5, "HSE06": 691.3}, "agreement": "The methods agree on the sign of the wall's energy, and span 8% of the largest value. The methods agree on the sign of the barrier, and span 6% of the largest value.", "frame": "The wall lies in the xy plane, with the domain A above it and B below, and a step moves it upwards, so that B grows. From the non-polar parent, A's cations are shifted against its anions towards +x, and B's towards −x, and at a 90° wall both towards +z as well. A row is a line of atoms along x.", "in_r²SCAN+rVV10": {"single_domain": {"lattice_Å": {"a": 2.491, "c": 4.214}, "tensile_stress_GPa": {"a": -24.4, "c": 0.0}, "change_of_polarisation_as_the_wall_passes_by_Berry_phases_µC_per_cm2": 440.2}, "expansion_across_the_wall_pm": 2, "offset_of_A's_cation_lattice_from_B's_along_x_and_y_pm": [68, 0], "rows_across_the_wall": {"columns": "element, height above the wall (Å), shift along x (Å) from the middle of its three anions in the basal plane and the two along c", "rows": ["B -5.2 -0.531", "B -4.6 -0.531", "B -4.3 -0.531", "B -3.8 -0.530", "B -3.5 -0.532", "B -3.0 -0.531", "B -2.7 -0.533", "B -2.2 -0.536", "B -1.9 -0.538", "B -1.4 -0.542", "B -1.1 -0.458", "B -0.5 -0.462", "B -0.3 -0.463", "B 0.3 0.463", "B 0.5 0.462", "B 1.1 0.458", "B 1.4 0.542", "B 1.9 0.538", "B 2.2 0.536", "B 2.7 0.533", "B 3.0 0.531", "B 3.5 0.532", "B 3.8 0.530", "B 4.3 0.531", "B 4.6 0.531", "B 5.2 0.531", "B 5.4 0.531"]}, "bonds_and_charges": {"about": "An ion's neighbours are the counter-ions within 1.27 times the mean of its three shortest bonds.", "in_a_domain": {"B": {"ions_by_number_of_neighbours": {"4": 2}, "shortest_mean_longest_bond_Å": [1.533, 1.544, 1.576], "least_and_most_Bader_charge": [2.28, 2.28]}, "N": {"least_and_most_Bader_charge": [-2.28, -2.28]}}, "within_2.9_Å_of_the_wall": {"B": {"ions_by_number_of_neighbours": {"4": 14}, "shortest_mean_longest_bond_Å": [1.5, 1.536, 1.577], "least_and_most_Bader_charge": [2.27, 2.29]}, "N": {"least_and_most_Bader_charge": [-2.3, -2.27]}}, "the_same_at_the_top_of_the_step": {"B": {"ions_by_number_of_neighbours": {"3": 1, "4": 13}, "shortest_mean_longest_bond_Å": [1.466, 1.532, 1.608], "least_and_most_Bader_charge": [2.28, 2.3]}, "N": {"least_and_most_Bader_charge": [-2.33, -2.24]}}}, "step": {"wall's_area_in_the_cell_Å2": 27.8, "images'_energies_meV": [0, 483, 1136, 839, 1136, 633, 75, 1, 0], "share_of_the_step's_dipole_by_formal_charges": [0.0, 0.12, 0.32, 0.49, 0.68, 0.85, 0.96, 1.0, 1.0], "furthest_move": "B, by 0.68 Å", "order": "The cell's 2 moving rows go one after another.", "field_that_would_tilt_every_image_below_the_start_to_first_order_MV_per_cm": 63.0}}, "in_r²SCAN": {"lattice_Å": {"a": 2.493, "c": 4.217}, "tensile_stress_GPa": {"a": -24.2, "c": 0.0}, "change_of_polarisation_as_the_wall_passes_by_Berry_phases_µC_per_cm2": 439.2}, "in_PBEsol": {"lattice_Å": {"a": 2.49, "c": 4.213}, "tensile_stress_GPa": {"a": -23.7, "c": 0.0}, "change_of_polarisation_as_the_wall_passes_by_Berry_phases_µC_per_cm2": 441.7}, "band_edges": {"about": "On the k-mesh, with the potentials lined up in the middles of the domains.", "r²SCAN+rVV10": {"gap_of_a_single_domain_eV": 5.568, "gap_of_the_cell_with_walls_eV": 5.612, "shifts_of_its_valence_and_conduction_edges_eV": [-0.01, 0.03]}, "HSE06": {"gap_of_a_single_domain_eV": 6.397, "gap_of_the_cell_with_walls_eV": 6.448, "shifts_of_its_valence_and_conduction_edges_eV": [-0.01, 0.04]}}, "structure_in_r²SCAN+rVV10": {"about": "The atoms within 5.5 Å of the plane where the domains were joined, in Å.", "cell": [[4.214, 0.0, 0.0], [0.0, 6.591, 0.0], [0.0, 2.355, 22.059]], "atoms": ["B -0.266 4.707 -5.446", "N 2.372 4.707 -5.446", "B 1.841 -0.471 -5.174", "N 0.265 -0.471 -5.174", "B -0.265 2.353 -4.631", "N 2.373 2.353 -4.630", "B 1.842 3.766 -4.359", "N 0.266 3.765 -4.359", "B -0.264 -0.001 -3.814", "N 2.372 0.000 -3.814", "B 1.841 1.413 -3.545", "N 0.265 1.413 -3.545", "B -0.265 4.236 -3.001", "N 2.372 4.235 -3.001", "B 1.841 5.647 -2.729", "N 0.264 5.647 -2.728", "B -0.266 1.883 -2.180", "N 2.379 1.885 -2.182", "B 1.840 3.291 -1.909", "N 0.271 3.289 -1.911", "B -0.269 6.125 -1.359", "N 2.383 6.123 -1.363", "B 1.841 0.929 -1.135", "N 0.271 0.929 -1.131", "B -0.268 3.795 -0.580", "N 2.383 3.790 -0.581", "B 1.840 5.162 -0.313", "N 0.276 5.168 -0.312", "B 0.415 1.428 0.314", "N 1.978 1.422 0.313", "B 2.522 2.795 0.581", "N -0.128 2.801 0.582", "B 0.413 5.661 1.136", "N 1.984 5.661 1.132", "B 2.524 0.466 1.360", "N -0.128 0.467 1.364", "B 0.415 3.299 1.910", "N 1.983 3.301 1.912", "B 2.520 4.708 2.181", "N -0.124 4.705 2.183", "B 0.413 0.943 2.730", "N 1.990 0.943 2.729", "B 2.519 2.354 3.002", "N -0.117 2.355 3.002", "B 0.413 5.177 3.546", "N 1.989 5.177 3.546", "B 2.519 6.591 3.815", "N -0.118 6.590 3.815", "B 0.413 2.824 4.360", "N 1.989 2.825 4.360", "B 2.520 4.237 4.632", "N -0.118 4.237 4.632", "B 0.413 7.061 5.175", "N 1.989 7.061 5.176", "B 2.520 1.883 5.447", "N -0.118 1.883 5.447"]}, "run_times": ["r²SCAN+rVV10 relaxation of the unit cell in our DFT code, with starts or steps proposed by the learned potential PET-MAD, and its Berry phases, 2 runs (4 atoms): 26 to 35 s each on 8 vCPUs (AMD EPYC).", "r²SCAN+rVV10 relaxations and elastic bands of a clean wall in our DFT code, with starts or steps proposed by the learned potential PET-MAD (108 atoms): 1,096 s on 16 vCPUs (AMD EPYC).", "r²SCAN+rVV10 single points in our DFT code, with a search for lower electronic states (108 atoms): 48 s on 16 vCPUs (AMD EPYC).", "LDA relaxation of the unit cell in our DFT code, with starts or steps proposed by the learned potential PET-MAD, and its Berry phases, 2 runs (4 atoms): 17 to 23 s each on 8 vCPUs (AMD EPYC).", "LDA single points in our DFT code, with a search for lower electronic states (108 atoms): 33 s on 16 vCPUs (AMD EPYC).", "HSE06 relaxation of the unit cell in our DFT code, with starts or steps proposed by the learned potential PET-MAD, 2 runs (4 atoms): 23 s each on 8 vCPUs (AMD EPYC).", "HSE06 single points in our DFT code, with a search for lower electronic states (108 atoms): 23 s on one H200.", "r²SCAN relaxation of the unit cell in our DFT code, with starts or steps proposed by the learned potential PET-MAD, and its Berry phases, 2 runs (4 atoms): 27 to 36 s each on 8 vCPUs (AMD EPYC).", "r²SCAN relaxations and elastic bands of a clean wall in our DFT code, with starts or steps proposed by the learned potential PET-MAD (108 atoms): 947 s on 16 vCPUs (AMD EPYC).", "r²SCAN single points in our DFT code, with a search for lower electronic states (108 atoms): 45 s on 16 vCPUs (Intel Xeon).", "PBEsol relaxation of the unit cell in our DFT code, with starts or steps proposed by the learned potential PET-MAD, and its Berry phases, 2 runs (4 atoms): 21 to 28 s each on 8 vCPUs (AMD EPYC).", "PBEsol relaxations and elastic bands of a clean wall in our DFT code, with starts or steps proposed by the learned potential PET-MAD (108 atoms): 756 s on 16 vCPUs (Intel Xeon).", "PBEsol single points in our DFT code, with a search for lower electronic states (108 atoms): 25 s on 16 vCPUs (AMD EPYC)."]}